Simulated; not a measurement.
{"formula": "RbPb", "space_group": "I4_1/acd", "property": "relaxed structure and formation energy", "method": {"name": "r²SCAN", "program": "our DFT code", "known_error": "On alloys and other crystals with few anions or none in our tests, it missed measured formation enthalpies by 0.05 eV per atom and volumes by 1.5% on average. Its competing phases and elements may have used any of our builds. Put on one zero, their energies agreed within 0.13 meV per atom in nine of ten, but about one magnetic run in fifty ended in another state."}, "notes": ["A learned potential took the relaxation's first steps, and DFT finished it. No distortion of lower symmetry was looked for, except any that an order of spins or orbitals brings, so the crystal may be unstable against one.", "The values with spin–orbit coupling rest on a further run, with no atom moved. All the others leave it out. In our tests on six compounds, our DFT code and VASP differed by 0.01 eV per atom on average in the coupling's effect on the formation energy.", "The hull is built from a list of measured and predicted phases of these elements, in the same method. Most of those were relaxed by a learned potential and then loosely by DFT, which in a few left the potential's cell as it was.", "Without spin–orbit coupling, which lowers free atoms of Tl, Pb, Bi and Po, the cohesive energy is too high.", "A label such as Rb1 counts that element's sites, in the structure's order.", "The formation energy is relative to bcc Rb and fcc Pb.", "Our list of phases has no other structure of this formula, so none was compared."], "caution": "Some of these results are doubtful; see the notes after them.", "structure": {"origin_choice": 2, "cell": {"a": 12.009, "c": 19.638}, "sites": [["Rb", "16e", 0.1363, 0, 0.25], ["Rb", "16f", 0.1215, 0.3715, 0.125], ["Pb", "32g", 0.062, 0.1365, 0.4313]], "relaxed_in": "r²SCAN", "before_relaxation": {"source": "a measured one from the Crystallography Open Database", "space_group": "I4_1/acd", "origin_choice": 2, "cell": {"a": 11.892, "c": 19.429}, "sites": [["Rb", "16e", 0.137, 0, 0.25], ["Rb", "16f", 0.1202, 0.3702, 0.125], ["Pb", "32g", 0.061, 0.1352, 0.4316]]}}, "values": {"formation_energy_eV_per_atom": -0.366, "energy_above_hull_meV_per_atom": 0, "cohesive_energy_eV_per_atom": 2.15, "band_gap_eV": 0.74, "gap_is_direct": false, "least_direct_gap_eV": 0.89, "density_g_per_cm3": 5.49, "volume_Å3_per_atom": 44.25, "magnetic_order": "none", "formation_energy_with_spin_orbit_eV_per_atom": -0.389, "band_gap_with_spin_orbit_eV": 0.71, "least_direct_gap_with_spin_orbit_eV": 0.81, "dimensions_of_bonding": 3, "is_polar": false, "nearest_neighbours_Å": {"Pb–Pb": 3.11, "Rb–Pb": 3.87}, "neighbours": {"Rb1": "8 Pb (6 at 3.99 and 2 at 4.02 Å) and 4 Rb (2 at 4.11 and 2 at 4.24 Å)", "Rb2": "6 Pb (2 at 3.87, 2 at 3.96 and 2 at 4.03 Å) and 5 Rb (2 at 4.11, 1 at 4.13 and 2 at 4.24 Å)", "Pb": "3 Pb (1 at 3.11 and 2 at 3.12 Å) and 7 Rb at 3.87 to 4.03 Å"}, "lowest_mixture_of_other_formulas": [{"formula": "Rb4Pb9", "space_group": "P2_1/m", "share_of_atoms": 0.542, "formation_energy_eV_per_atom": -0.284, "structure_is_from": "the Materials Project"}, {"formula": "Rb8Pb3", "space_group": "R-3m", "share_of_atoms": 0.458, "formation_energy_eV_per_atom": -0.148, "structure_is_by_analogy": true}], "energy_above_that_mixture_meV_per_atom": -145}, "measured": ["Measured at 295 K: a = 11.892 Å and c = 19.429 Å (Baitinger et al., Zeitschrift für Kristallographie - New Crystal Structures 214, 455, 1999; COD 8101630). The relaxed volume is 3.1% larger. In the measured cell, the relaxed fractional coordinates put every atom within 0.03 Å of its measured place.", "Measured: volume 42.93 Å³/atom (295 K, diffraction)."], "notes_on_the_results": {"notes": ["The relaxed crystal is itself among the listed phases, one from the Materials Project, and the Materials Project or the COD lists a sample in its space group.", "No moments survive from a start with parallel spins.", "The band gap is indirect, from Γ to a point near k = (0.47, 0.47, 0). The least direct gap lies at Γ. Here k is in the reciprocal axes of the conventional cell.", "Spin–orbit coupling narrows the gap in r²SCAN little, if at all. In our tests on such compounds of Pb, Bi or Po, that gap was typically 20 to 30% narrower than HSE06's, which may itself be too wide."]}, "run_times": {"relaxation_and_ground_state": ["The learned potential PET-MAD, first guess at the structure, which DFT may not use (32 atoms): 9 s on 4 vCPUs (Intel Xeon).", "Our DFT code, r²SCAN single point, 2 runs (32 atoms, 2×2×2 k-mesh): 17 s and 43 s (spin-polarised) on 4 vCPUs (AMD EPYC).", "Our DFT code, r²SCAN relaxation, 2 runs (32 atoms): 18 s (16 k-points, 5 steps) and 21 s (3×3×3 k-mesh, 4 steps) on 16 vCPUs (AMD EPYC).", "Our DFT code, r²SCAN single point with band energies, 3 runs (32 atoms, 16 k-points): from 30 s (bands at 25 k-points) to 37 s (bands at 38 k-points) on 16 vCPUs (AMD EPYC), summing to 1.7 min.", "Our DFT code, r²SCAN+SOC single point with band energies (32 atoms, 2×2×2 k-mesh, bands at 9 k-points): 45 s on 16 vCPUs (AMD EPYC).", "Together these used 54 vCPU-minutes."]}}